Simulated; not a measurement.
{"material": "amorphous Ta₅₂Sc₂₆Hf₁₇Si₅ oxide", "nominal_atomic_percent": {"Hf": 5.43, "O": 68.05, "Sc": 8.31, "Si": 1.6, "Ta": 16.61}, "how_its_cells_were_made": "The learned potential PET-MAD-S 1.6 cooled 6 melts of about 98 atoms (starting temperature 3800 to 4500 K) at 85 to 98 K/ps, with its pressure corrected to DFT's, to 45% of their starting temperature, and then to 300 K in a few ps. VASP, in r²SCAN+rVV10 without spin, then relaxed each glass's atoms and volume at 0 K. Springs kept the hot anions from pairing. So fast a quench leaves more disorder than a real glass has, and the composition may really crystallise or unmix.", "cell": "Number 1 of 6. One cell's values scatter about the glass's.", "atoms_in_the_cell": {"Hf": 5, "O": 66, "Sc": 8, "Si": 2, "Ta": 16}, "structure": {"method": "A learned potential's quench, last relaxed in r²SCAN+rVV10 by our DFT code.", "cubic_cell_side_angstrom": 10.795, "positions_angstrom": {"Hf": [[7.24, 10.36, 8.25], [1.4, 1.6, 10.67], [3.74, 4.96, 2.76], [0.9, 10.29, 4.95], [3.24, 8.04, 4.14]], "O": [[2.84, 7.17, 8.55], [5.96, 6.77, 7.46], [5.16, 8.81, 4.44], [0.89, 8.82, 6.96], [8.42, 1.06, 7.63], [5.45, 9.14, 1.73], [7.2, 3.47, 9.04], [6.85, 0.03, 5.0], [6.92, 3.14, 4.17], [10.38, 10.26, 3.34], [0.92, 4.25, 6.17], [7.7, 10.76, 2.34], [5.43, 3.85, 6.9], [4.7, 0.53, 3.52], [4.21, 1.51, 6.04], [2.63, 2.94, 7.43], [0.66, 10.64, 0.55], [3.04, 9.82, 5.5], [1.23, 8.26, 4.45], [0.2, 7.65, 2.17], [2.33, 6.06, 3.9], [1.64, 4.92, 9.12], [7.83, 8.41, 5.55], [9.71, 10.1, 5.7], [10.16, 7.62, 10.39], [9.39, 3.47, 4.88], [2.8, 1.38, 1.58], [0.06, 4.96, 2.71], [4.62, 4.64, 9.1], [5.68, 9.57, 6.87], [3.24, 9.86, 0.17], [9.79, 3.31, 7.55], [9.83, 2.02, 0.24], [3.33, 9.91, 8.27], [4.05, 7.05, 2.54], [5.38, 0.56, 0.6], [2.09, 7.07, 0.27], [0.76, 1.29, 6.07], [8.85, 1.24, 4.21], [0.61, 1.96, 8.9], [9.92, 6.3, 7.82], [9.84, 4.28, 10.0], [8.5, 8.89, 8.17], [0.3, 2.07, 2.34], [9.14, 5.8, 1.02], [2.01, 0.99, 4.02], [3.34, 4.73, 0.83], [4.41, 4.23, 4.55], [2.75, 9.41, 2.6], [7.29, 7.87, 0.78], [9.04, 9.53, 0.71], [10.06, 6.57, 5.12], [4.77, 6.87, 10.55], [7.58, 4.91, 6.61], [8.54, 8.33, 3.11], [6.21, 6.28, 4.7], [3.77, 7.41, 6.03], [1.15, 3.49, 0.55], [2.42, 3.37, 3.37], [8.71, 3.15, 2.25], [5.73, 5.34, 2.02], [7.77, 0.43, 10.11], [7.55, 6.11, 9.46], [3.29, 1.56, 9.71], [5.95, 9.49, 9.75], [5.53, 0.97, 8.45]], "Sc": [[9.6, 4.9, 6.23], [4.42, 2.63, 8.17], [9.81, 0.49, 1.65], [8.84, 2.31, 9.23], [2.38, 2.58, 5.44], [9.63, 1.67, 6.16], [9.65, 8.23, 6.78], [1.6, 8.87, 0.93]], "Si": [[1.85, 2.0, 2.77], [8.46, 2.76, 3.78]], "Ta": [[10.21, 3.84, 1.18], [6.37, 5.0, 8.35], [8.41, 9.98, 4.17], [9.2, 7.72, 1.39], [4.13, 10.62, 1.91], [0.95, 3.61, 7.97], [6.06, 7.81, 5.91], [7.08, 9.99, 0.64], [4.38, 10.73, 9.62], [2.7, 8.45, 7.27], [3.07, 5.83, 10.11], [6.12, 4.46, 5.23], [4.95, 10.74, 5.35], [0.49, 6.5, 3.71], [9.39, 6.1, 9.61], [5.58, 7.06, 1.35]]}}, "density": {"method": "The volume that VASP's r²SCAN+rVV10 gave after the learned potential's quench.", "known_error": "It was 4% from the measured density (root mean square) in 45 oxide glasses and dense films.", "g_per_cm3": 6.94}, "thermal_conductivity": {"method": "Calculated by the harmonic theory of Allen and Feldman, in r²SCAN+rVV10 without spin, by our plane-wave PAW DFT code. That relaxed the cell's atoms again at its volume, to 0.003 eV/Å, and found its force constants by perturbation theory, at 500 eV and Γ. They were interpolated to 4×4×4 wavevectors, with the long-ranged forces of the Born charges. A mode's diffusivity sums its couplings to the others by the heat flux, and we gave that sum's delta function a Gaussian's standard deviation of 1.2 meV, which is four spacings of the lower half of the modes. The modes have Bose–Einstein statistics, and the structure is frozen at every temperature. Anharmonicity, the long free paths of sound waves, any electrons' heat and a film's interfaces are left out.", "known_error": "It usually reads low, and it failed its check on films. For about 55 bulk oxide glasses at room temperature, it gave a median 0.8 of the measured value, and 0.65 to 1.1 for eight in ten. About a quarter of those were measured as diffusivities, which we multiplied by our own heat capacities. For 19 oxide and nitride films the median was 0.8 too, but that range was 0.5 to 1.6, and it predicted the changes between one laboratory's films no better than assuming none. In–Zn and In–Ga–Zn oxides read 0.45 to 0.75, and no oxide of Hf or Zr could be checked. Other temperatures are nearly unchecked, and the cold values can be much lower still, as Si₃N₄'s was at 100 K.", "at_300_k_w_per_m_k": 0.742, "along_x_y_and_z_at_300_k_w_per_m_k": [0.751, 0.697, 0.777], "by_temperature_w_per_m_k": {"100 K": 0.355, "150 K": 0.499, "200 K": 0.606, "250 K": 0.685, "300 K": 0.742, "400 K": 0.814, "500 K": 0.856, "600 K": 0.881}}, "dielectric_response": {"method": "Perturbation theory in r²SCAN+rVV10 by our DFT code, on a shifted 2×2×2 mesh, with the ions' part from the harmonic modes at Γ. One soft mode can dominate that part in a cell.", "known_error": "These weren't themselves checked against measurements. In 356 oxide cells both constants were a median 2% above those of a method in VASP, whose static constant erred by about 25% against measured oxides. That one was 1.6 to 1.8 times too high for five of nine films with much La or Zr, and only 0.4 to 0.6 of the four highest measured constants, those of Nb₂O₅, SrTa₂O₆, LaLuO₃ and a bismuth borate.", "electronic_dielectric_constant": 4.21, "static_dielectric_constant": 21.0, "mean_born_charges_e": {"Hf": 5.01, "O": -2.41, "Sc": 4.05, "Si": 3.66, "Ta": 5.9}}, "run_times": ["r²SCAN+rVV10 relaxation, perturbation theory with a field and Allen–Feldman sums in our DFT code (97 atoms): 547 s on 16 vCPUs (AMD EPYC)."]}